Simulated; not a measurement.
{"formula": "RbBiBr4", "space_group": "C2/c", "property": "effective masses", "method": {"name": "r²SCAN+rVV10 without spin–orbit coupling or phonons, as the bare bands' conductivity masses, averaged over each edge's carriers at 300 K", "program": "The DFT code and BoltzTraP2 26.3.1"}, "notes": ["A carrier's mass is the harmonic mean over directions.", "The distance to the next band is the least at one k-point, among the states within 0.1 eV of the edge.", "Spin–orbit coupling on its heavy atoms can change the masses markedly.", "Coordinates of k are in the reciprocal axes of the conventional cell.", "The remaining notes are on the crystal's structure and ground state.", "Without spin–orbit coupling, the gap in r²SCAN+rVV10 of a compound of Pb, Bi or Po can be far wider than the real one, as it is in PbTe and Bi₂Te₃.", "With spin–orbit coupling a gap in r²SCAN+rVV10 is usually too narrow, so it needn't be nearer the real one than the gap without."], "caution": "Some of these results are doubtful; see the notes after them.", "values": {"electron_mass_mₑ": 3.4, "electron_masses_by_direction_mₑ": {"along a": 2.0, "along b": 4.6, "normal to the ab plane": 5.8}, "electron_density_of_states_mass_mₑ": 7.4, "effective_density_of_conduction_states_at_300_K_per_cm3": 5e+20, "conduction_bottom_at": "near k = (0.3, 0, −0.53)", "distance_to_the_next_conduction_band_eV": 0.0, "hole_mass_mₑ": 2.6, "hole_masses_by_direction_mₑ": {"at 11° from [10−1]": 1.3, "along [101]": 4.3, "along b": 6.3}, "hole_density_of_states_mass_mₑ": 4.4, "effective_density_of_valence_states_at_300_K_per_cm3": 2.3e+20, "valence_top_at": "near k = (0.58, 0, −0.05)", "distance_to_the_next_valence_band_eV": 0.16}, "structure": {"cell": {"a": 7.78, "b": 19.405, "c": 6.576, "beta": 107.85}, "sites": [["Rb", "4e", 0, 0.1859, 0.25], ["Bi", "4e", 0, 0.4295, 0.25], ["Br", "8f", 0.2231, 0.4518, 0.6809], ["Br", "8f", 0.2377, 0.33, 0.1946]], "relaxed_in": "r²SCAN+rVV10", "starting_structure": "a calculated one from the Alexandria database"}, "ground_state": {"method": "r²SCAN+rVV10", "program": "dft", "energy_above_hull_meV_per_atom": 40, "magnetic_order": "none"}, "notes_on_the_results": {"notes": ["The remaining notes are on the crystal's structure and ground state.", "The crystal's relaxation moved far from the starting structure."], "on_the_method": {"known_error": "We have no test on bands as narrow as its electrons', whose masses depend strongly on the functional, and whose real carriers often hop as small polarons."}}, "run_times": {"this_property": ["r²SCAN+rVV10 single point with band energies, 5 runs (12 atoms, 20 k-points): from 11 s (bands at 46 k-points) to 25 s (bands at 320 k-points) on 16 vCPUs (Intel Xeon), summing to 1.7 min.", "r²SCAN+rVV10 single point with band energies, 2 runs (12 atoms, 20 k-points): 14 s (bands at 2 k-points) and 25 s (bands at 19 k-points) on 4 vCPUs (Intel Xeon).", "BoltzTraP2, band interpolation and Boltzmann transport (12 atoms, 8 bands, 563 irreducible k-points): 20 s on 4 vCPUs (AMD EPYC).", "Together these used 31 vCPU-minutes."]}}